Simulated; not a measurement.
{"material": "amorphous Ta₀.₇Si₀.₃O₁.₇₁N₀.₄₃ on 4H-SiC", "family": "amorphous insulators on GaN and silicon carbide", "design": {"channel": "4H-SiC", "host": "Ta", "guest": "Si", "share": 0.3, "nitrogen": 0.2}, "what": "one periodic stack of amorphous Ta₀.₇Si₀.₃O₁.₇₁N₀.₄₃ and 4H-SiC(0001), with two interfaces", "formula": "Ta21C120H24N15O60Si129", "method": "Quenched from the melt with the learned potential PET-MAD, and partly relaxed in r²SCAN with the channel's inner planes held. The barriers use this stack's line-up, HSE06 edges for the channel, and dielectric-dependent PBE0 edges for the vibrating glass. The channel is two mirrored halves, whose backs are capped with hydrogen and face each other across a gap.", "check_against_measurements": {"summary": "Barriers for holes were compared with 18 photoemission values from three groups, mostly of simple oxides on GaN. A change of insulator within one group's values was 0.63 eV off, against 1.03 eV for predicting no change, but among the metal oxides alone it was hardly better than predicting no change. Barriers for electrons failed the same check (1.6 eV off, no better than no change), and oxynitrides, the interface's own dipole and the other properties are unchecked.", "properties": {"barrier for holes": {"bar": "missed, with an error in a change of 0.63 eV, where 0.5 was allowed and predicting no change gives 1.03", "least_change_taken_as_resolved": "0.65 eV"}}, "failed": {"barrier for electrons": "an error in a change of 1.63 eV, against a bar of 0.50 and 1.60 for predicting no change"}}, "known_limit": "Against 12 measured cases on GaN and SiC, ten of this method's conduction edges were within about 0.8 eV, as often high as low. MgO's was about 3 eV too low, and that of an oxide of Al and Ti 1.5 eV too high. So a change in the barrier for electrons between insulators was no better than predicting none.", "caveats": ["By our own rule, a cell is partly crystallised if its cations' strongest Bragg peak is over half a perfect crystal's. Glassy ones have 0.15 to 0.4 of it, and some lie between.", "The hybrid's gaps of these glasses can miss those of real films by about 2 eV either way. Silica's is 9.9 eV against a measured 8.9 (Afanas'ev and Stesmans, 2000), and MgO's barriers on GaN are 2.3 eV for holes and 0.1 for electrons, against a measured 1.2 and 2.8 (Supardan and colleagues, 2019)."], "quench_ps": 13.8, "partly_crystallised": false, "strongest_bragg_peak_of_the_cations": 0.335, "barriers_ev": {"electrons": 0.14, "holes": 1.605}, "r2scan_gap_at_one_k_point_ev": 2.256, "largest_force_left_ev_angstrom": 0.04, "structure_from_learned_potential": {"lattice_angstrom": [[9.228, 5.328, 0.0], [-9.228, 5.328, 0.0], [0.0, 0.0, 43.629]], "sites_fractional": [["Si", 0.9998, 0.5014, 0.6277], ["Si", 0.1641, 0.8392, 0.6276], ["Si", 0.9908, 0.9977, 0.6273], ["Si", 0.1681, 0.3364, 0.6281], ["Si", 0.3345, 0.6668, 0.6297], ["Si", 0.3341, 0.1716, 0.6264], ["Si", 0.5056, 0.5091, 0.6314], ["Si", 0.6664, 0.8363, 0.6283], ["Si", 0.4923, 0.9999, 0.6292], ["Si", 0.6728, 0.3342, 0.6294], ["Si", 0.8294, 0.6635, 0.6256], ["Si", 0.831, 0.1648, 0.6275], ["C", 0.1681, 0.6702, 0.6155], ["C", 0.3313, 0.0031, 0.6124], ["C", 0.1634, 0.167, 0.6142], ["C", 0.3362, 0.5026, 0.6146], ["C", 0.4978, 0.8347, 0.615], ["C", 0.5051, 0.3404, 0.6159], ["C", 0.665, 0.6701, 0.6132], ["C", 0.8288, 0.0003, 0.6122], ["C", 0.6627, 0.1646, 0.6143], ["C", 0.8342, 0.4989, 0.6126], ["C", 0.9968, 0.8333, 0.6133], ["C", 0.0001, 0.3343, 0.6137], ["Si", 0.1673, 0.6674, 0.571], ["Si", 0.3333, 0.0004, 0.5699], ["Si", 0.1657, 0.1667, 0.5705], ["Si", 0.3345, 0.5009, 0.571], ["Si", 0.4996, 0.8336, 0.571], ["Si", 0.5016, 0.3355, 0.5713], ["Si", 0.6656, 0.667, 0.5704], ["Si", 0.8321, 0.9998, 0.5699], ["Si", 0.6654, 0.1659, 0.5708], ["Si", 0.8332, 0.4991, 0.57], ["Si", 0.9995, 0.8335, 0.5701], ["Si", 0.0, 0.3334, 0.5705], ["C", 0.1667, 0.5, 0.5561], ["C", 0.3333, 0.8333, 0.5561], ["C", 0.1667, 1.0, 0.5561], ["C", 0.3333, 0.3333, 0.5561], ["C", 0.5, 0.6667, 0.5561], ["C", 0.5, 0.1667, 0.5561], ["C", 0.6667, 0.5, 0.5561], ["C", 0.8333, 0.8333, 0.5561], ["C", 0.6667, 1.0, 0.5561], ["C", 0.8333, 0.3333, 0.5561], ["C", 0.0, 0.6667, 0.5561], ["C", 0.0, 0.1667, 0.5561], ["Si", 0.1667, 0.5, 0.5127], ["Si", 0.3333, 0.8333, 0.5127], ["Si", 0.1667, 1.0, 0.5127], ["Si", 0.3333, 0.3333, 0.5127], ["Si", 0.5, 0.6667, 0.5127], ["Si", 0.5, 0.1667, 0.5127], ["Si", 0.6667, 0.5, 0.5127], ["Si", 0.8333, 0.8333, 0.5127], ["Si", 0.6667, 1.0, 0.5127], ["Si", 0.8333, 0.3333, 0.5127], ["Si", 0.0, 0.6667, 0.5127], ["Si", 0.0, 0.1667, 0.5127], ["C", 0.1667, 0.6667, 0.4982], ["C", 0.3333, 0.0, 0.4982], ["C", 0.1667, 0.1667, 0.4982], ["C", 0.3333, 0.5, 0.4982], ["C", 0.5, 0.8333, 0.4982], ["C", 0.5, 0.3333, 0.4982], ["C", 0.6667, 0.6667, 0.4982], ["C", 0.8333, 0.0, 0.4982], ["C", 0.6667, 0.1667, 0.4982], ["C", 0.8333, 0.5, 0.4982], ["C", 0.0, 0.8333, 0.4982], ["C", 0.0, 0.3333, 0.4982], ["Si", 0.1667, 0.6667, 0.455], ["Si", 0.3333, 0.0, 0.455], ["Si", 0.1667, 0.1667, 0.455], ["Si", 0.3333, 0.5, 0.455], ["Si", 0.5, 0.8333, 0.455], ["Si", 0.5, 0.3333, 0.455], ["Si", 0.6667, 0.6667, 0.455], ["Si", 0.8333, 0.0, 0.455], ["Si", 0.6667, 0.1667, 0.455], ["Si", 0.8333, 0.5, 0.455], ["Si", 0.0, 0.8333, 0.455], ["Si", 0.0, 0.3333, 0.455], ["C", 1.0, 0.5, 0.4407], ["C", 0.1667, 0.8333, 0.4407], ["C", 0.0, 0.0, 0.4407], ["C", 0.1667, 0.3333, 0.4407], ["C", 0.3333, 0.6667, 0.4407], ["C", 0.3333, 0.1667, 0.4407], ["C", 0.5, 0.5, 0.4407], ["C", 0.6667, 0.8333, 0.4407], ["C", 0.5, 1.0, 0.4407], ["C", 0.6667, 0.3333, 0.4407], ["C", 0.8333, 0.6667, 0.4407], ["C", 0.8333, 0.1667, 0.4407], ["Si", 1.0, 0.5, 0.3973], ["Si", 0.1667, 0.8333, 0.3973], ["Si", 0.0, 0.0, 0.3973], ["Si", 0.1667, 0.3333, 0.3973], ["Si", 0.3333, 0.6667, 0.3973], ["Si", 0.3333, 0.1667, 0.3973], ["Si", 0.5, 0.5, 0.3973], ["Si", 0.6667, 0.8333, 0.3973], ["Si", 0.5, 1.0, 0.3973], ["Si", 0.6667, 0.3333, 0.3973], ["Si", 0.8333, 0.6667, 0.3973], ["Si", 0.8333, 0.1667, 0.3973], ["C", 0.1667, 0.6667, 0.3828], ["C", 0.3333, 0.0, 0.3828], ["C", 0.1667, 0.1667, 0.3828], ["C", 0.3333, 0.5, 0.3828], ["C", 0.5, 0.8333, 0.3828], ["C", 0.5, 0.3333, 0.3828], ["C", 0.6667, 0.6667, 0.3828], ["C", 0.8333, 0.0, 0.3828], ["C", 0.6667, 0.1667, 0.3828], ["C", 0.8333, 0.5, 0.3828], ["C", 0.0, 0.8333, 0.3828], ["C", 0.0, 0.3333, 0.3828], ["H", 0.1667, 0.6667, 0.3583], ["H", 0.3333, 0.0, 0.3583], ["H", 0.1667, 0.1667, 0.3583], ["H", 0.3333, 0.5, 0.3583], ["H", 0.5, 0.8333, 0.3583], ["H", 0.5, 0.3333, 0.3583], ["H", 0.6667, 0.6667, 0.3583], ["H", 0.8333, 0.0, 0.3583], ["H", 0.6667, 0.1667, 0.3583], ["H", 0.8333, 0.5, 0.3583], ["H", 0.0, 0.8333, 0.3583], ["H", 0.0, 0.3333, 0.3583], ["Si", 0.9975, 0.5006, 0.0022], ["Si", 0.1651, 0.8388, 0.0006], ["Si", 0.0008, 0.0065, 0.0009], ["Si", 0.164, 0.3379, 0.9998], ["Si", 0.3307, 0.6716, 0.9986], ["Si", 0.3341, 0.1718, 0.0019], ["Si", 0.5038, 0.5037, 0.9993], ["Si", 0.6734, 0.8406, 0.9972], ["Si", 0.4962, 0.999, 0.9982], ["Si", 0.6643, 0.3346, 0.0007], ["Si", 0.8356, 0.6678, 0.9996], ["Si", 0.8361, 0.1718, 0.9995], ["C", 0.1654, 0.6701, 0.0146], ["C", 0.3343, 0.0033, 0.0144], ["C", 0.1671, 0.172, 0.0145], ["C", 0.3341, 0.5042, 0.0123], ["C", 0.5023, 0.8354, 0.0123], ["C", 0.5, 0.3368, 0.0154], ["C", 0.6695, 0.6723, 0.0131], ["C", 0.8336, 0.0048, 0.0142], ["C", 0.6649, 0.1658, 0.0126], ["C", 0.8314, 0.5006, 0.0153], ["C", 0.9988, 0.8374, 0.0145], ["C", 0.9991, 0.3348, 0.016], ["Si", 0.1667, 0.6673, 0.0578], ["Si", 0.3339, 0.0004, 0.0577], ["Si", 0.1665, 0.1677, 0.0579], ["Si", 0.3336, 0.5009, 0.0569], ["Si", 0.5008, 0.8336, 0.0567], ["Si", 0.5002, 0.3342, 0.0581], ["Si", 0.6673, 0.6681, 0.057], ["Si", 0.8329, 0.0005, 0.0576], ["Si", 0.6662, 0.166, 0.057], ["Si", 0.8328, 0.5002, 0.0581], ["Si", 0.9995, 0.8337, 0.0578], ["Si", 0.9997, 0.3331, 0.0584], ["C", 0.1667, 0.5, 0.072], ["C", 0.3333, 0.8333, 0.072], ["C", 0.1667, 1.0, 0.072], ["C", 0.3333, 0.3333, 0.072], ["C", 0.5, 0.6667, 0.072], ["C", 0.5, 0.1667, 0.072], ["C", 0.6667, 0.5, 0.072], ["C", 0.8333, 0.8333, 0.072], ["C", 0.6667, 1.0, 0.072], ["C", 0.8333, 0.3333, 0.072], ["C", 0.0, 0.6667, 0.072], ["C", 0.0, 0.1667, 0.072], ["Si", 0.1667, 0.5, 0.1154], ["Si", 0.3333, 0.8333, 0.1154], ["Si", 0.1667, 1.0, 0.1154], ["Si", 0.3333, 0.3333, 0.1154], ["Si", 0.5, 0.6667, 0.1154], ["Si", 0.5, 0.1667, 0.1154], ["Si", 0.6667, 0.5, 0.1154], ["Si", 0.8333, 0.8333, 0.1154], ["Si", 0.6667, 1.0, 0.1154], ["Si", 0.8333, 0.3333, 0.1154], ["Si", 0.0, 0.6667, 0.1154], ["Si", 0.0, 0.1667, 0.1154], ["C", 0.1667, 0.6667, 0.1299], ["C", 0.3333, 0.0, 0.1299], ["C", 0.1667, 0.1667, 0.1299], ["C", 0.3333, 0.5, 0.1299], ["C", 0.5, 0.8333, 0.1299], ["C", 0.5, 0.3333, 0.1299], ["C", 0.6667, 0.6667, 0.1299], ["C", 0.8333, 0.0, 0.1299], ["C", 0.6667, 0.1667, 0.1299], ["C", 0.8333, 0.5, 0.1299], ["C", 0.0, 0.8333, 0.1299], ["C", 0.0, 0.3333, 0.1299], ["Si", 0.1667, 0.6667, 0.1731], ["Si", 0.3333, 0.0, 0.1731], ["Si", 0.1667, 0.1667, 0.1731], ["Si", 0.3333, 0.5, 0.1731], ["Si", 0.5, 0.8333, 0.1731], ["Si", 0.5, 0.3333, 0.1731], ["Si", 0.6667, 0.6667, 0.1731], ["Si", 0.8333, 0.0, 0.1731], ["Si", 0.6667, 0.1667, 0.1731], ["Si", 0.8333, 0.5, 0.1731], ["Si", 0.0, 0.8333, 0.1731], ["Si", 0.0, 0.3333, 0.1731], ["C", 1.0, 0.5, 0.1874], ["C", 0.1667, 0.8333, 0.1874], ["C", 0.0, 0.0, 0.1874], ["C", 0.1667, 0.3333, 0.1874], ["C", 0.3333, 0.6667, 0.1874], ["C", 0.3333, 0.1667, 0.1874], ["C", 0.5, 0.5, 0.1874], ["C", 0.6667, 0.8333, 0.1874], ["C", 0.5, 1.0, 0.1874], ["C", 0.6667, 0.3333, 0.1874], ["C", 0.8333, 0.6667, 0.1874], ["C", 0.8333, 0.1667, 0.1874], ["Si", 1.0, 0.5, 0.2308], ["Si", 0.1667, 0.8333, 0.2308], ["Si", 0.0, 0.0, 0.2308], ["Si", 0.1667, 0.3333, 0.2308], ["Si", 0.3333, 0.6667, 0.2308], ["Si", 0.3333, 0.1667, 0.2308], ["Si", 0.5, 0.5, 0.2308], ["Si", 0.6667, 0.8333, 0.2308], ["Si", 0.5, 1.0, 0.2308], ["Si", 0.6667, 0.3333, 0.2308], ["Si", 0.8333, 0.6667, 0.2308], ["Si", 0.8333, 0.1667, 0.2308], ["C", 0.1667, 0.6667, 0.2453], ["C", 0.3333, 0.0, 0.2453], ["C", 0.1667, 0.1667, 0.2453], ["C", 0.3333, 0.5, 0.2453], ["C", 0.5, 0.8333, 0.2453], ["C", 0.5, 0.3333, 0.2453], ["C", 0.6667, 0.6667, 0.2453], ["C", 0.8333, 0.0, 0.2453], ["C", 0.6667, 0.1667, 0.2453], ["C", 0.8333, 0.5, 0.2453], ["C", 0.0, 0.8333, 0.2453], ["C", 0.0, 0.3333, 0.2453], ["H", 0.1667, 0.6667, 0.2698], ["H", 0.3333, 0.0, 0.2698], ["H", 0.1667, 0.1667, 0.2698], ["H", 0.3333, 0.5, 0.2698], ["H", 0.5, 0.8333, 0.2698], ["H", 0.5, 0.3333, 0.2698], ["H", 0.6667, 0.6667, 0.2698], ["H", 0.8333, 0.0, 0.2698], ["H", 0.6667, 0.1667, 0.2698], ["H", 0.8333, 0.5, 0.2698], ["H", 0.0, 0.8333, 0.2698], ["H", 0.0, 0.3333, 0.2698], ["N", 0.4878, 0.6128, 0.8681], ["Ta", 0.8415, 0.0122, 0.6955], ["N", 0.9456, 0.3461, 0.7792], ["N", 0.0112, 0.3871, 0.9098], ["O", 0.5195, 0.5347, 0.6693], ["N", 0.0843, 0.9198, 0.7618], ["O", 0.5965, 0.3027, 0.7741], ["Ta", 0.8214, 0.2409, 0.8168], ["N", 0.4496, 0.9823, 0.6686], ["N", 0.9346, 0.1952, 0.8462], ["N", 0.6673, 0.5375, 0.728], ["O", 0.0309, 0.0698, 0.7147], ["O", 0.6095, 0.6898, 0.7745], ["O", 0.0788, 0.0289, 0.8451], ["Ta", 0.2803, 0.4669, 0.7009], ["O", 0.3159, 0.0014, 0.911], ["O", 0.9394, 0.7618, 0.7063], ["Ta", 0.6715, 0.4906, 0.9363], ["Ta", 0.8852, 0.9829, 0.8495], ["O", 0.8884, 0.9301, 0.8057], ["O", 0.1415, 0.343, 0.9623], ["N", 0.492, 0.3398, 0.9055], ["Si", 0.0047, 0.7571, 0.9407], ["O", 0.9542, 0.9844, 0.6635], ["O", 0.3015, 0.3246, 0.7225], ["Si", 0.6651, 0.7129, 0.879], ["O", 0.7049, 0.8674, 0.9593], ["O", 0.9734, 0.5863, 0.8668], ["O", 0.7819, 0.0789, 0.7774], ["O", 0.9976, 0.0198, 0.9634], ["O", 0.1683, 0.8694, 0.6649], ["O", 0.4693, 0.9787, 0.9603], ["O", 0.8849, 0.1867, 0.7226], ["O", 0.6274, 0.9684, 0.7139], ["O", 0.2635, 0.3315, 0.8547], ["Si", 0.9272, 0.2002, 0.7585], ["O", 0.2921, 0.164, 0.783], ["O", 0.7614, 0.8378, 0.7194], ["O", 0.6179, 0.1303, 0.8167], ["N", 0.3169, 0.9564, 0.8072], ["Si", 0.4524, 0.6672, 0.7622], ["O", 0.7751, 0.3474, 0.7259], ["O", 0.7359, 0.8839, 0.8892], ["O", 0.196, 0.2295, 0.9071], ["Ta", 0.463, 0.1698, 0.8031], ["Ta", 0.7147, 0.6679, 0.6963], ["O", 0.1967, 0.5128, 0.8694], ["Ta", 0.1838, 0.1339, 0.7415], ["Ta", 0.8501, 0.5999, 0.8359], ["O", 0.299, 0.5281, 0.7699], ["Ta", 0.3242, 0.1757, 0.922], ["O", 0.2876, 0.8036, 0.7203], ["O", 0.4435, 0.2494, 0.8384], ["N", 0.8331, 0.1624, 0.6667], ["O", 0.943, 0.1084, 0.9023], ["Ta", 0.0901, 0.7965, 0.7301], ["N", 0.8463, 0.657, 0.9603], ["O", 0.3444, 0.6624, 0.6682], ["Si", 0.3533, 0.662, 0.8691], ["O", 0.7911, 0.5742, 0.7944], ["O", 0.0252, 0.7703, 0.8212], ["O", 0.9908, 0.4785, 0.965], ["O", 0.6565, 0.3396, 0.9637], ["O", 0.3632, 0.7604, 0.84], ["O", 0.1896, 0.6761, 0.7919], ["O", 0.0756, 0.6782, 0.9189], ["N", 0.1192, 0.4574, 0.7194], ["O", 0.3342, 0.1628, 0.6639], ["O", 0.9681, 0.858, 0.9172], ["O", 0.7063, 0.3319, 0.6663], ["Si", 0.9708, 0.5221, 0.9004], ["O", 0.8601, 0.1913, 0.9612], ["O", 0.3334, 0.1824, 0.9643], ["O", 0.319, 0.6912, 0.9614], ["O", 0.8063, 0.6367, 0.6618], ["O", 0.8309, 0.4031, 0.8299], ["Ta", 0.1073, 0.5219, 0.7621], ["N", 0.9887, 0.607, 0.7484], ["Ta", 0.7587, 0.4754, 0.7549], ["Ta", 0.8657, 0.9533, 0.9295], ["O", 0.186, 0.3536, 0.6655], ["O", 0.9943, 0.4927, 0.6653], ["O", 0.6829, 0.6392, 0.9093], ["O", 0.8026, 0.755, 0.8542], ["O", 0.8079, 0.4654, 0.9126], ["Ta", 0.4529, 0.8384, 0.698], ["O", 0.6765, 0.9126, 0.8333], ["O", 0.3647, 0.7591, 0.8997], ["O", 0.2661, 0.0279, 0.7147], ["N", 0.1602, 0.8453, 0.9616], ["Ta", 0.3161, 0.8362, 0.9349], ["O", 0.4477, 0.6603, 0.723], ["N", 0.477, 0.8219, 0.7818], ["O", 0.0668, 0.1874, 0.7667], ["Si", 0.339, 0.8061, 0.806], ["Ta", 0.1253, 0.9532, 0.8053], ["Ta", 0.0972, 0.303, 0.8786], ["O", 0.5271, 0.5043, 0.9625], ["Ta", 0.4615, 0.405, 0.8657], ["O", 0.6669, 0.8393, 0.6665], ["Ta", 0.8615, 0.3329, 0.6901], ["Si", 0.3098, 0.0144, 0.6795], ["O", 0.6562, 0.4955, 0.8522], ["Ta", 0.6857, 0.8806, 0.7924], ["Si", 0.9994, 0.3462, 0.9478]]}, "structure_after_r2scan": {"lattice_angstrom": [[9.228, 5.328, 0.0], [-9.228, 5.328, 0.0], [0.0, 0.0, 43.629]], "sites_fractional": [["Si", 0.9999, 0.4984, 0.6277], ["Si", 0.1636, 0.8351, 0.6276], ["Si", 0.9908, 0.994, 0.6272], ["Si", 0.1683, 0.333, 0.6277], ["Si", 0.3341, 0.663, 0.6294], ["Si", 0.3338, 0.1674, 0.6268], ["Si", 0.5048, 0.5048, 0.6312], ["Si", 0.6655, 0.8336, 0.628], ["Si", 0.4925, 0.996, 0.629], ["Si", 0.6731, 0.3312, 0.6292], ["Si", 0.8289, 0.6604, 0.6258], ["Si", 0.8313, 0.1615, 0.6273], ["C", 0.1678, 0.6672, 0.6155], ["C", 0.331, 0.9997, 0.6125], ["C", 0.1636, 0.1637, 0.6144], ["C", 0.3358, 0.4993, 0.6144], ["C", 0.4973, 0.8315, 0.6146], ["C", 0.5045, 0.3365, 0.6161], ["C", 0.6649, 0.6674, 0.6134], ["C", 0.8293, 0.9976, 0.6121], ["C", 0.6628, 0.1617, 0.6143], ["C", 0.8343, 0.4967, 0.6127], ["C", 0.9966, 0.83, 0.6135], ["C", 0.0003, 0.3318, 0.6137], ["Si", 0.1671, 0.6668, 0.571], ["Si", 0.3332, 0.9998, 0.57], ["Si", 0.1656, 0.1659, 0.5706], ["Si", 0.3345, 0.5003, 0.5709], ["Si", 0.4995, 0.8331, 0.5709], ["Si", 0.5016, 0.3348, 0.5714], ["Si", 0.6655, 0.6667, 0.5704], ["Si", 0.8321, 0.9994, 0.5698], ["Si", 0.6654, 0.1654, 0.5708], ["Si", 0.8333, 0.4987, 0.5701], ["Si", 0.9994, 0.8328, 0.5702], ["Si", 1.0, 0.3329, 0.5705], ["C", 0.1667, 0.5, 0.5561], ["C", 0.3333, 0.8333, 0.5561], ["C", 0.1667, 1.0, 0.5561], ["C", 0.3333, 0.3333, 0.5561], ["C", 0.5, 0.6667, 0.5561], ["C", 0.5, 0.1667, 0.5561], ["C", 0.6667, 0.5, 0.5561], ["C", 0.8333, 0.8333, 0.5561], ["C", 0.6667, 1.0, 0.5561], ["C", 0.8333, 0.3333, 0.5561], ["C", 0.0, 0.6667, 0.5561], ["C", 0.0, 0.1667, 0.5561], ["Si", 0.1667, 0.5, 0.5127], ["Si", 0.3333, 0.8333, 0.5127], ["Si", 0.1667, 1.0, 0.5127], ["Si", 0.3333, 0.3333, 0.5127], ["Si", 0.5, 0.6667, 0.5127], ["Si", 0.5, 0.1667, 0.5127], ["Si", 0.6667, 0.5, 0.5127], ["Si", 0.8333, 0.8333, 0.5127], ["Si", 0.6667, 1.0, 0.5127], ["Si", 0.8333, 0.3333, 0.5127], ["Si", 0.0, 0.6667, 0.5127], ["Si", 0.0, 0.1667, 0.5127], ["C", 0.1667, 0.6667, 0.4982], ["C", 0.3333, 0.0, 0.4982], ["C", 0.1667, 0.1667, 0.4982], ["C", 0.3333, 0.5, 0.4982], ["C", 0.5, 0.8333, 0.4982], ["C", 0.5, 0.3333, 0.4982], ["C", 0.6667, 0.6667, 0.4982], ["C", 0.8333, 0.0, 0.4982], ["C", 0.6667, 0.1667, 0.4982], ["C", 0.8333, 0.5, 0.4982], ["C", 0.0, 0.8333, 0.4982], ["C", 0.0, 0.3333, 0.4982], ["Si", 0.1667, 0.6667, 0.455], ["Si", 0.3333, 0.0, 0.455], ["Si", 0.1667, 0.1667, 0.455], ["Si", 0.3333, 0.5, 0.455], ["Si", 0.5, 0.8333, 0.455], ["Si", 0.5, 0.3333, 0.455], ["Si", 0.6667, 0.6667, 0.455], ["Si", 0.8333, 0.0, 0.455], ["Si", 0.6667, 0.1667, 0.455], ["Si", 0.8333, 0.5, 0.455], ["Si", 0.0, 0.8333, 0.455], ["Si", 0.0, 0.3333, 0.455], ["C", 1.0, 0.5, 0.4407], ["C", 0.1667, 0.8333, 0.4407], ["C", 0.0, 0.0, 0.4407], ["C", 0.1667, 0.3333, 0.4407], ["C", 0.3333, 0.6667, 0.4407], ["C", 0.3333, 0.1667, 0.4407], ["C", 0.5, 0.5, 0.4407], ["C", 0.6667, 0.8333, 0.4407], ["C", 0.5, 1.0, 0.4407], ["C", 0.6667, 0.3333, 0.4407], ["C", 0.8333, 0.6667, 0.4407], ["C", 0.8333, 0.1667, 0.4407], ["Si", 1.0, 0.5, 0.3973], ["Si", 0.1667, 0.8333, 0.3973], ["Si", 0.0, 0.0, 0.3973], ["Si", 0.1667, 0.3333, 0.3973], ["Si", 0.3333, 0.6667, 0.3973], ["Si", 0.3333, 0.1667, 0.3973], ["Si", 0.5, 0.5, 0.3973], ["Si", 0.6667, 0.8333, 0.3973], ["Si", 0.5, 1.0, 0.3973], ["Si", 0.6667, 0.3333, 0.3973], ["Si", 0.8333, 0.6667, 0.3973], ["Si", 0.8333, 0.1667, 0.3973], ["C", 0.1667, 0.6667, 0.3828], ["C", 0.3333, 0.0, 0.3828], ["C", 0.1667, 0.1667, 0.3828], ["C", 0.3333, 0.5, 0.3828], ["C", 0.5, 0.8333, 0.3828], ["C", 0.5, 0.3333, 0.3828], ["C", 0.6667, 0.6667, 0.3828], ["C", 0.8333, 0.0, 0.3828], ["C", 0.6667, 0.1667, 0.3828], ["C", 0.8333, 0.5, 0.3828], ["C", 0.0, 0.8333, 0.3828], ["C", 0.0, 0.3333, 0.3828], ["H", 0.1667, 0.6667, 0.3583], ["H", 0.3333, 0.0, 0.3583], ["H", 0.1667, 0.1667, 0.3583], ["H", 0.3333, 0.5, 0.3583], ["H", 0.5, 0.8333, 0.3583], ["H", 0.5, 0.3333, 0.3583], ["H", 0.6667, 0.6667, 0.3583], ["H", 0.8333, 0.0, 0.3583], ["H", 0.6667, 0.1667, 0.3583], ["H", 0.8333, 0.5, 0.3583], ["H", 0.0, 0.8333, 0.3583], ["H", 0.0, 0.3333, 0.3583], ["Si", 0.9992, 0.4983, 0.0021], ["Si", 0.1667, 0.8365, 0.0006], ["Si", 0.0004, 0.0028, 0.001], ["Si", 0.1641, 0.3344, 0.9999], ["Si", 0.3317, 0.6687, 0.9992], ["Si", 0.3346, 0.1695, 0.0018], ["Si", 0.5053, 0.5023, 0.9994], ["Si", 0.6737, 0.8387, 0.9976], ["Si", 0.4969, 0.9965, 0.9985], ["Si", 0.6656, 0.3332, 0.0009], ["Si", 0.8376, 0.6661, 0.9996], ["Si", 0.8359, 0.1704, 0.0004], ["C", 0.1664, 0.6681, 0.0147], ["C", 0.335, 0.0018, 0.0144], ["C", 0.1674, 0.1693, 0.0143], ["C", 0.3349, 0.5015, 0.0123], ["C", 0.5028, 0.8333, 0.0127], ["C", 0.5005, 0.3349, 0.0153], ["C", 0.6708, 0.6707, 0.0132], ["C", 0.8342, 0.0032, 0.0144], ["C", 0.6647, 0.1643, 0.0129], ["C", 0.8328, 0.499, 0.0152], ["C", 0.0002, 0.8353, 0.0146], ["C", 0.0006, 0.3335, 0.0163], ["Si", 0.1666, 0.6668, 0.0577], ["Si", 0.3339, 0.0001, 0.0577], ["Si", 0.1665, 0.1672, 0.0578], ["Si", 0.3336, 0.5003, 0.0569], ["Si", 0.5009, 0.8333, 0.0569], ["Si", 0.5002, 0.3338, 0.058], ["Si", 0.6676, 0.6678, 0.057], ["Si", 0.833, 0.0002, 0.0576], ["Si", 0.6659, 0.1657, 0.0572], ["Si", 0.833, 0.4998, 0.058], ["Si", 0.9997, 0.8332, 0.0577], ["Si", 0.0, 0.3329, 0.0584], ["C", 0.1667, 0.5, 0.072], ["C", 0.3333, 0.8333, 0.072], ["C", 0.1667, 1.0, 0.072], ["C", 0.3333, 0.3333, 0.072], ["C", 0.5, 0.6667, 0.072], ["C", 0.5, 0.1667, 0.072], ["C", 0.6667, 0.5, 0.072], ["C", 0.8333, 0.8333, 0.072], ["C", 0.6667, 1.0, 0.072], ["C", 0.8333, 0.3333, 0.072], ["C", 0.0, 0.6667, 0.072], ["C", 0.0, 0.1667, 0.072], ["Si", 0.1667, 0.5, 0.1154], ["Si", 0.3333, 0.8333, 0.1154], ["Si", 0.1667, 1.0, 0.1154], ["Si", 0.3333, 0.3333, 0.1154], ["Si", 0.5, 0.6667, 0.1154], ["Si", 0.5, 0.1667, 0.1154], ["Si", 0.6667, 0.5, 0.1154], ["Si", 0.8333, 0.8333, 0.1154], ["Si", 0.6667, 1.0, 0.1154], ["Si", 0.8333, 0.3333, 0.1154], ["Si", 0.0, 0.6667, 0.1154], ["Si", 0.0, 0.1667, 0.1154], ["C", 0.1667, 0.6667, 0.1299], ["C", 0.3333, 0.0, 0.1299], ["C", 0.1667, 0.1667, 0.1299], ["C", 0.3333, 0.5, 0.1299], ["C", 0.5, 0.8333, 0.1299], ["C", 0.5, 0.3333, 0.1299], ["C", 0.6667, 0.6667, 0.1299], ["C", 0.8333, 0.0, 0.1299], ["C", 0.6667, 0.1667, 0.1299], ["C", 0.8333, 0.5, 0.1299], ["C", 0.0, 0.8333, 0.1299], ["C", 0.0, 0.3333, 0.1299], ["Si", 0.1667, 0.6667, 0.1731], ["Si", 0.3333, 0.0, 0.1731], ["Si", 0.1667, 0.1667, 0.1731], ["Si", 0.3333, 0.5, 0.1731], ["Si", 0.5, 0.8333, 0.1731], ["Si", 0.5, 0.3333, 0.1731], ["Si", 0.6667, 0.6667, 0.1731], ["Si", 0.8333, 0.0, 0.1731], ["Si", 0.6667, 0.1667, 0.1731], ["Si", 0.8333, 0.5, 0.1731], ["Si", 0.0, 0.8333, 0.1731], ["Si", 0.0, 0.3333, 0.1731], ["C", 1.0, 0.5, 0.1874], ["C", 0.1667, 0.8333, 0.1874], ["C", 0.0, 0.0, 0.1874], ["C", 0.1667, 0.3333, 0.1874], ["C", 0.3333, 0.6667, 0.1874], ["C", 0.3333, 0.1667, 0.1874], ["C", 0.5, 0.5, 0.1874], ["C", 0.6667, 0.8333, 0.1874], ["C", 0.5, 1.0, 0.1874], ["C", 0.6667, 0.3333, 0.1874], ["C", 0.8333, 0.6667, 0.1874], ["C", 0.8333, 0.1667, 0.1874], ["Si", 1.0, 0.5, 0.2308], ["Si", 0.1667, 0.8333, 0.2308], ["Si", 0.0, 0.0, 0.2308], ["Si", 0.1667, 0.3333, 0.2308], ["Si", 0.3333, 0.6667, 0.2308], ["Si", 0.3333, 0.1667, 0.2308], ["Si", 0.5, 0.5, 0.2308], ["Si", 0.6667, 0.8333, 0.2308], ["Si", 0.5, 1.0, 0.2308], ["Si", 0.6667, 0.3333, 0.2308], ["Si", 0.8333, 0.6667, 0.2308], ["Si", 0.8333, 0.1667, 0.2308], ["C", 0.1667, 0.6667, 0.2453], ["C", 0.3333, 0.0, 0.2453], ["C", 0.1667, 0.1667, 0.2453], ["C", 0.3333, 0.5, 0.2453], ["C", 0.5, 0.8333, 0.2453], ["C", 0.5, 0.3333, 0.2453], ["C", 0.6667, 0.6667, 0.2453], ["C", 0.8333, 0.0, 0.2453], ["C", 0.6667, 0.1667, 0.2453], ["C", 0.8333, 0.5, 0.2453], ["C", 0.0, 0.8333, 0.2453], ["C", 0.0, 0.3333, 0.2453], ["H", 0.1667, 0.6667, 0.2698], ["H", 0.3333, 0.0, 0.2698], ["H", 0.1667, 0.1667, 0.2698], ["H", 0.3333, 0.5, 0.2698], ["H", 0.5, 0.8333, 0.2698], ["H", 0.5, 0.3333, 0.2698], ["H", 0.6667, 0.6667, 0.2698], ["H", 0.8333, 0.0, 0.2698], ["H", 0.6667, 0.1667, 0.2698], ["H", 0.8333, 0.5, 0.2698], ["H", 0.0, 0.8333, 0.2698], ["H", 0.0, 0.3333, 0.2698], ["N", 0.4973, 0.6042, 0.8682], ["Ta", 0.8408, 0.002, 0.6956], ["N", 0.9491, 0.3305, 0.78], ["N", 0.0099, 0.3797, 0.9103], ["O", 0.5168, 0.5264, 0.6694], ["N", 0.0895, 0.9024, 0.7604], ["O", 0.5974, 0.285, 0.7729], ["Ta", 0.824, 0.2194, 0.8174], ["N", 0.4519, 0.9749, 0.6685], ["N", 0.9388, 0.1733, 0.8475], ["N", 0.6663, 0.5177, 0.7276], ["O", 0.0299, 0.0508, 0.7148], ["O", 0.609, 0.6684, 0.7732], ["O", 0.0866, 0.0128, 0.842], ["Ta", 0.2852, 0.4545, 0.7003], ["O", 0.3285, 0.9955, 0.9104], ["O", 0.9347, 0.7449, 0.7068], ["Ta", 0.6735, 0.4887, 0.9362], ["Ta", 0.8914, 0.96, 0.845], ["O", 0.8885, 0.9053, 0.8026], ["O", 0.1391, 0.3345, 0.9623], ["N", 0.4926, 0.3382, 0.906], ["Si", 0.0101, 0.7548, 0.9403], ["O", 0.9506, 0.9745, 0.6634], ["O", 0.3014, 0.3085, 0.7219], ["Si", 0.6756, 0.7077, 0.8785], ["O", 0.7031, 0.863, 0.9598], ["O", 0.9841, 0.5744, 0.8661], ["O", 0.7872, 0.0646, 0.7766], ["O", 0.9948, 0.0067, 0.9636], ["O", 0.1695, 0.8629, 0.6652], ["O", 0.4717, 0.9728, 0.9606], ["O", 0.8915, 0.1756, 0.7225], ["O", 0.6314, 0.9604, 0.7143], ["O", 0.2649, 0.3171, 0.8563], ["Si", 0.9325, 0.188, 0.7584], ["O", 0.2946, 0.1438, 0.7825], ["O", 0.7591, 0.8243, 0.7193], ["O", 0.6208, 0.1128, 0.8161], ["N", 0.3232, 0.9383, 0.8066], ["Si", 0.4529, 0.647, 0.7612], ["O", 0.7772, 0.3291, 0.7264], ["O", 0.7562, 0.8846, 0.8855], ["O", 0.1887, 0.1994, 0.9064], ["Ta", 0.4676, 0.1545, 0.8024], ["Ta", 0.7111, 0.6528, 0.6969], ["O", 0.2031, 0.497, 0.8715], ["Ta", 0.1854, 0.118, 0.741], ["Ta", 0.8539, 0.5794, 0.836], ["O", 0.3009, 0.5082, 0.769], ["Ta", 0.3278, 0.1634, 0.922], ["O", 0.2946, 0.7915, 0.7198], ["O", 0.4505, 0.2398, 0.8372], ["N", 0.8342, 0.1551, 0.6668], ["O", 0.9392, 0.1117, 0.9095], ["Ta", 0.0915, 0.7796, 0.7283], ["N", 0.8505, 0.6562, 0.9601], ["O", 0.3453, 0.6555, 0.6677], ["Si", 0.3584, 0.6478, 0.8701], ["O", 0.7934, 0.5489, 0.7947], ["O", 0.0272, 0.7508, 0.8202], ["O", 0.9949, 0.4762, 0.9649], ["O", 0.6614, 0.341, 0.9636], ["O", 0.3677, 0.7426, 0.8401], ["O", 0.1928, 0.6545, 0.7929], ["O", 0.0817, 0.6745, 0.9186], ["N", 0.1256, 0.4466, 0.7197], ["O", 0.3356, 0.1554, 0.6641], ["O", 0.9805, 0.8575, 0.9164], ["O", 0.7083, 0.3269, 0.6663], ["Si", 0.9764, 0.5172, 0.9006], ["O", 0.8554, 0.1916, 0.9626], ["O", 0.3364, 0.1789, 0.9641], ["O", 0.3215, 0.6849, 0.9619], ["O", 0.8026, 0.6293, 0.6618], ["O", 0.8354, 0.3811, 0.8313], ["Ta", 0.1094, 0.5062, 0.7625], ["N", 0.993, 0.5922, 0.7479], ["Ta", 0.76, 0.4574, 0.7545], ["Ta", 0.8625, 0.938, 0.9297], ["O", 0.1864, 0.345, 0.6652], ["O", 0.9958, 0.487, 0.6656], ["O", 0.6944, 0.652, 0.9113], ["O", 0.8104, 0.7388, 0.8534], ["O", 0.813, 0.4693, 0.912], ["Ta", 0.4588, 0.8299, 0.6971], ["O", 0.681, 0.896, 0.8303], ["O", 0.3713, 0.7484, 0.9002], ["O", 0.2719, 0.017, 0.7148], ["N", 0.1651, 0.8406, 0.9613], ["Ta", 0.3209, 0.8283, 0.9351], ["O", 0.4525, 0.646, 0.722], ["N", 0.4768, 0.8012, 0.7808], ["O", 0.0715, 0.1737, 0.7667], ["Si", 0.3437, 0.7875, 0.8061], ["Ta", 0.1331, 0.932, 0.8039], ["Ta", 0.0941, 0.2859, 0.8809], ["O", 0.5324, 0.5041, 0.9626], ["Ta", 0.4638, 0.3935, 0.8651], ["O", 0.6617, 0.8369, 0.6664], ["Ta", 0.862, 0.3242, 0.6893], ["Si", 0.3136, 0.0074, 0.6794], ["O", 0.664, 0.4828, 0.8538], ["Ta", 0.6861, 0.8628, 0.7895], ["Si", 0.9966, 0.3383, 0.9484]]}, "definitions": "The barrier for holes is the channel's valence edge less the insulator's, and that for electrons is the insulator's conduction edge less the channel's. By our own rule, the glass's valence edge passes over one filled level for every 20 anions, which in oxides usually puts it 0.2 to 0.7 eV under the highest, and with nitrogen can put it further. Its conduction edge passes over up to as many empty levels that are spread over fewer than ten atoms.", "run_times": ["r²SCAN and HSE06 on the channel's crystal (8 atoms): 8 s on 16 vCPUs (Intel Xeon).", "melt, quench and vibrations of the glass with PET-MAD, 6 runs (104 atoms): 2,052 to 2,814 s each on 4 vCPUs (AMD EPYC).", "r²SCAN relaxation of the glass in the DFT code, 6 runs (104 atoms): 312 to 762 s each on 16 vCPUs (Intel Xeon).", "levels of the glass in the DFT code, once with HSE06 and twice with dielectric-dependent PBE0, 6 runs (104 atoms): 174 to 1,198 s each on 16 vCPUs (AMD EPYC, Intel Xeon).", "melt and quench of the insulator on the channel with PET-MAD, 10 runs (273 atoms): 737 to 3,133 s each on 16 vCPUs (AMD EPYC, Intel Xeon).", "r²SCAN relaxation of the stack in the DFT code, 10 runs (369 atoms): 167 to 811 s each on 16 vCPUs (Intel Xeon)."]}